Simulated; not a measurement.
{"material": "amorphous SiO₂/largely crystalline HfO₂ with an oxide layer of 75% Nb and 25% Ba", "family": "dipole layers between amorphous silica and largely crystalline hafnia", "design": {"dopant": "Nb", "codopant": "Ba", "share": 25}, "added_cations_1e14_per_cm2": {"Ba": 1.81, "Nb": 5.44}, "method": "Learned potentials made this structure. NEP89 quenched the two films, and PET-MAD relaxed them, and then, with every mass set to 25 u, melted the middle of the stack at 5000 K, held it at 3200 K for 4.5 ps, cooled it to 1400 K in 9 ps and then to 100 K, and relaxed it. r²SCAN at 500 eV (PAW, Γ point, dipole correction) then relaxed it for up to 12 steps, towards 0.12 eV/Å. Atoms tagged 0 stayed where the potentials put them, and those tagged 2 moved as one body. The undoped stacks' and crystalline oxides' values were calculated beforehand in the DFT code, with the same PAW files. A threshold shift is the vacuum step of a blank, which is the same stack with a layer of HfO₂, less this stack's.", "check_against_measurements": "This method missed its check: for six elements, differences between mean shifts were 0.32 V off, where 0.25 was allowed and predicting no change gives 0.44. That supports a large change's direction, and not its size. The other quantities are unchecked. No measured shift was compared for Ba. No measured shift was compared for Nb.", "limits": "There is no silicon channel, gate metal or fixed charge, and the layer was put at the interface by hand. The potentials have no explicit long-range electrostatics. PET-MAD's energies favour large dipoles more than r²SCAN's do, so it probably exaggerates differences between layers. The slab's free faces can set its gap. The melt's height is fixed by an assumed volume for each oxide, which the added thickness mostly repeats.", "note": "This is one small glass. Its step scatters from glass to glass by 0.6 to 1.2 V, depending on the layer, so only the mean of many is a prediction. A state's shares are as the DFT code divides it among the atoms, and another division would give other shares.", "zero_of_the_shifts": "The blank only adds HfO₂ to HfO₂, which should shift nothing, yet its vacuum step lies 0.26 ± 0.05 V from that of the stack with no layer, for an unknown cause. So the zero of these shifts is unsure by about that much, and those from the blank were mostly more negative than the measured ones.", "threshold_shift_of_all_cells_V": {"mean": -0.672, "standard_error": 0.066, "cells": 127, "mean_from_the_stack_with_no_layer": -0.406}, "r2SCAN": {"vacuum_step_hafnia_less_silica_eV": -0.848, "slab_gap_eV": 3.458, "highest_filled_state_shares": {"O": 0.95, "Si": 0.0, "Hf": 0.05, "Nb": 0.0, "Ba": 0.0}, "lowest_empty_state_shares": {"O": 0.34, "Si": 0.0, "Hf": 0.04, "Nb": 0.62, "Ba": 0.0}, "threshold_shift_V": -0.036, "largest_force_left_eV_per_angstrom": 0.598, "dopants": {"Ba": {"effective_coordination_number": 7.47, "oxygen_bond_angstrom": 2.832, "share_of_its_oxygens_on_Si": 0.29, "share_of_its_oxygens_on_Hf": 0.57}, "Nb": {"effective_coordination_number": 4.66, "oxygen_bond_angstrom": 1.915, "share_of_its_oxygens_on_Si": 0.08, "share_of_its_oxygens_on_Hf": 0.71}}, "Si_O_Si_bridges": 46, "oxygens_on_one_Si": 4, "O_O_bonds": 0}, "structure_from_the_learned_potentials": {"cell_angstrom": [10.5, 10.5, 30.0], "elements": "O Si O O O O Si O O O Si O O Si O O Si Si Si O O Si O O O Si Si O Si O O O Si O O Si Si O O Si O Si O Si O O O O Si Si O O Si O O Si O O Si O O O O O O O Si O O O Si O O O Hf O O O O O Hf O O Hf O O Hf O O O Hf O O O Hf O O O Hf O Hf O O O O O O O O O O O Hf O O Hf Hf Hf O O Hf O O Hf Hf Hf Hf Hf Hf Hf O O O Hf Hf Hf O O O O O O Hf O O O Nb O Nb Nb Nb O O O Ba O O O O Nb Nb O Ba O O O O O O", "tags": "0100100010110011011101001011001101001001100010000001001000010111011011111122122211121122122121122121112221121222221121222221212221111111211112121111111111111111111111111", "positions_angstrom": [[7.891, 5.193, 6.494], [9.246, 1.834, 10.535], [6.822, 0.282, 8.224], [1.609, 0.13, 8.175], [1.767, 1.455, 10.486], [0.536, 1.276, 6.053], [8.693, 3.921, 7.159], [8.406, 7.182, 8.196], [3.704, 8.85, 12.204], [0.491, 7.145, 8.088], [8.857, 4.693, 10.268], [7.736, 1.892, 10.022], [2.058, 3.404, 5.545], [9.74, 7.282, 9.134], [9.731, 6.087, 10.272], [9.79, 8.747, 9.814], [4.563, 2.6, 8.433], [2.618, 7.797, 11.649], [3.29, 4.865, 11.558], [7.366, 5.038, 10.792], [5.439, 8.671, 7.928], [10.385, 8.494, 13.036], [3.94, 5.146, 5.406], [1.858, 6.798, 5.815], [3.04, 5.118, 9.963], [4.308, 0.776, 6.104], [5.977, 5.712, 11.292], [10.348, 7.252, 14.043], [6.03, 9.64, 9.078], [7.02, 7.79, 6.022], [4.115, 4.718, 14.569], [3.773, 1.022, 12.126], [7.302, 1.797, 8.49], [1.148, 8.359, 12.043], [4.41, 7.724, 5.66], [0.564, 7.515, 6.492], [8.717, 9.413, 10.842], [9.622, 7.086, 5.864], [4.414, 2.258, 5.356], [3.072, 2.111, 11.169], [9.218, 0.409, 11.347], [1.221, 1.483, 8.977], [6.127, 2.892, 8.531], [3.434, 6.524, 6.142], [4.891, 4.56, 11.743], [3.928, 3.719, 7.479], [5.436, 10.142, 5.747], [4.317, 1.161, 7.696], [8.194, 6.815, 6.615], [3.628, 3.622, 5.89], [8.135, 2.38, 7.206], [2.818, 6.27, 12.264], [0.884, 2.815, 6.474], [3.536, 6.479, 7.752], [10.12, 1.537, 9.214], [1.424, 10.497, 6.553], [8.848, 4.271, 8.719], [2.868, 0.084, 5.816], [5.616, 8.594, 6.311], [9.498, 3.38, 11.087], [0.703, 9.109, 6.234], [5.837, 10.197, 12.9], [2.608, 3.453, 11.979], [4.934, 10.092, 10.199], [10.112, 3.799, 6.385], [4.003, 2.522, 9.926], [3.699, 6.479, 9.353], [1.507, 2.741, 7.99], [5.227, 6.524, 10.049], [7.264, 9.18, 10.147], [4.66, 10.133, 11.839], [2.841, 7.694, 10.033], [4.502, 8.721, 15.604], [3.19, 6.225, 16.628], [10.119, 0.686, 23.115], [8.371, 10.07, 22.828], [0.571, 4.018, 20.027], [6.619, 9.748, 24.64], [8.37, 7.346, 22.636], [8.366, 2.096, 22.628], [10.198, 4.766, 18.365], [0.46, 1.62, 15.745], [6.285, 8.942, 17.501], [4.868, 8.6, 24.217], [8.704, 8.536, 19.142], [3.09, 0.428, 17.136], [1.368, 8.602, 24.221], [1.367, 4.824, 22.83], [8.194, 5.649, 14.391], [4.868, 10.071, 22.825], [8.368, 3.347, 24.214], [3.184, 8.804, 20.791], [8.369, 4.821, 22.828], [6.466, 3.475, 17.689], [8.221, 7.061, 20.449], [3.119, 2.055, 24.584], [3.123, 7.306, 24.593], [6.797, 3.324, 15.066], [6.618, 5.935, 23.119], [3.09, 1.14, 20.884], [8.339, 1.931, 20.256], [0.522, 9.98, 17.062], [4.866, 4.823, 22.829], [6.615, 7.307, 24.588], [6.617, 2.055, 24.582], [3.084, 6.189, 20.93], [0.723, 6.601, 18.792], [4.864, 7.348, 22.633], [1.095, 9.06, 19.382], [4.866, 2.097, 22.628], [10.115, 2.054, 24.587], [1.368, 10.072, 22.828], [3.118, 0.686, 23.113], [1.365, 7.35, 22.638], [1.552, 1.395, 18.845], [6.185, 4.653, 19.234], [8.37, 8.6, 24.219], [7.997, 2.809, 16.699], [3.117, 9.748, 24.64], [1.365, 2.099, 22.631], [4.867, 3.347, 24.214], [10.12, 9.746, 24.644], [10.116, 7.304, 24.596], [1.471, 7.381, 20.522], [10.118, 5.937, 23.122], [1.254, 2.316, 20.572], [1.366, 3.35, 24.216], [6.62, 0.684, 23.113], [3.117, 5.938, 23.121], [5.044, 1.976, 20.533], [10.141, 1.208, 20.948], [9.408, 4.17, 16.354], [6.741, 0.737, 20.976], [6.125, 5.073, 14.465], [4.665, 7.413, 20.409], [2.883, 10.124, 19.178], [6.617, 4.496, 24.642], [10.101, 6.597, 21.08], [6.463, 8.523, 20.393], [4.478, 3.598, 19.658], [6.473, 6.039, 20.993], [10.117, 4.495, 24.644], [10.243, 8.303, 17.918], [3.116, 4.496, 24.644], [1.12, 4.906, 14.726], [5.955, 6.403, 15.903], [2.659, 4.644, 15.753], [3.169, 2.722, 15.871], [1.839, 1.828, 16.958], [9.863, 5.718, 15.129], [4.656, 7.525, 16.92], [3.823, 8.401, 18.471], [8.234, 0.998, 15.78], [5.266, 6.381, 18.706], [4.974, 0.994, 15.183], [8.965, 8.889, 16.232], [1.492, 3.852, 17.326], [7.873, 0.721, 18.654], [8.342, 5.556, 19.102], [6.647, 9.848, 19.02], [9.811, 10.437, 15.66], [4.966, 0.376, 19.157], [6.997, 8.401, 14.302], [9.077, 2.959, 18.606], [9.98, 6.556, 16.765], [8.936, 8.545, 12.228], [6.842, 3.222, 20.556], [6.213, 6.392, 12.743], [10.378, 9.859, 13.927]]}, "structure_after_r2SCAN": {"cell_angstrom": [10.5, 10.5, 30.0], "elements": "O Si O O O O Si O O O Si O O Si O O Si Si Si O O Si O O O Si Si O Si O O O Si O O Si Si O O Si O Si O Si O O O O Si Si O O Si O O Si O O Si O O O O O O O Si O O O Si O O O Hf O O O O O Hf O O Hf O O Hf O O O Hf O O O Hf O O O Hf O Hf O O O O O O O O O O O Hf O O Hf Hf Hf O O Hf O O Hf Hf Hf Hf Hf Hf Hf O O O Hf Hf Hf O O O O O O Hf O O O Nb O Nb Nb Nb O O O Ba O O O O Nb Nb O Ba O O O O O O", "tags": "0100100010110011011101001011001101001001100010000001001000010111011011111122122211121122122121122121112221121222221121222221212221111111211112121111111111111111111111111", "positions_angstrom": [[7.891, 5.193, 6.494], [9.253, 1.843, 10.516], [6.822, 0.282, 8.224], [1.609, 0.13, 8.175], [1.754, 1.474, 10.488], [0.536, 1.276, 6.053], [8.693, 3.921, 7.159], [8.406, 7.182, 8.196], [3.779, 8.826, 12.202], [0.491, 7.145, 8.088], [8.892, 4.688, 10.264], [7.741, 1.925, 10.015], [2.058, 3.404, 5.545], [9.74, 7.282, 9.134], [9.752, 6.091, 10.268], [9.775, 8.77, 9.758], [4.563, 2.6, 8.433], [2.698, 7.8, 11.6], [3.325, 4.853, 11.52], [7.406, 4.998, 10.791], [5.439, 8.671, 7.928], [10.503, 8.593, 12.89], [3.94, 5.146, 5.406], [1.858, 6.798, 5.815], [3.056, 5.11, 9.933], [4.308, 0.776, 6.104], [6.012, 5.674, 11.254], [10.566, 7.388, 13.922], [6.03, 9.64, 9.078], [7.02, 7.79, 6.022], [4.405, 4.345, 14.638], [3.775, 0.998, 12.108], [7.302, 1.797, 8.49], [1.218, 8.396, 11.849], [4.41, 7.724, 5.66], [0.564, 7.515, 6.492], [8.715, 9.421, 10.809], [9.622, 7.086, 5.864], [4.414, 2.258, 5.356], [3.075, 2.1, 11.17], [9.207, 0.416, 11.305], [1.221, 1.483, 8.977], [6.127, 2.892, 8.531], [3.434, 6.524, 6.142], [4.919, 4.524, 11.676], [3.928, 3.719, 7.479], [5.436, 10.142, 5.747], [4.317, 1.161, 7.696], [8.194, 6.815, 6.615], [3.628, 3.622, 5.89], [8.135, 2.38, 7.206], [2.883, 6.27, 12.225], [0.884, 2.815, 6.474], [3.536, 6.479, 7.752], [10.115, 1.541, 9.188], [1.424, 10.497, 6.553], [8.848, 4.271, 8.719], [2.868, 0.084, 5.816], [5.616, 8.594, 6.311], [9.541, 3.378, 11.072], [0.703, 9.109, 6.234], [5.918, 10.235, 12.798], [2.637, 3.455, 11.973], [4.921, 10.1, 10.167], [10.112, 3.799, 6.385], [4.0, 2.506, 9.92], [3.751, 6.456, 9.334], [1.507, 2.741, 7.99], [5.289, 6.468, 9.988], [7.255, 9.167, 10.138], [4.689, 10.13, 11.81], [2.951, 7.701, 9.997], [4.588, 8.676, 15.439], [3.188, 6.164, 16.29], [10.436, 1.011, 22.792], [8.688, 10.395, 22.505], [0.996, 4.332, 19.73], [6.936, 10.073, 24.317], [8.687, 7.672, 22.313], [8.684, 2.422, 22.306], [10.464, 5.019, 18.115], [-0.092, 1.901, 15.962], [6.629, 9.388, 17.067], [5.185, 8.926, 23.894], [9.09, 8.809, 18.799], [3.241, 0.456, 16.872], [1.685, 8.928, 23.898], [1.684, 5.149, 22.508], [8.326, 5.833, 14.276], [5.185, 10.396, 22.502], [8.685, 3.673, 23.892], [3.524, 9.084, 20.52], [8.686, 5.147, 22.505], [6.927, 3.674, 17.425], [8.539, 7.383, 20.125], [3.436, 2.38, 24.261], [3.44, 7.632, 24.27], [7.225, 3.363, 14.853], [6.935, 6.26, 22.796], [3.414, 1.442, 20.575], [8.641, 2.21, 19.989], [0.838, 10.239, 16.567], [5.183, 5.148, 22.506], [6.932, 7.632, 24.265], [6.934, 2.381, 24.259], [3.41, 6.466, 20.621], [1.072, 6.858, 18.485], [5.182, 7.673, 22.31], [1.43, 9.318, 19.025], [5.183, 2.422, 22.305], [10.432, 2.379, 24.264], [1.685, 10.397, 22.505], [3.435, 1.011, 22.79], [1.682, 7.675, 22.315], [1.822, 1.545, 18.585], [6.56, 4.886, 18.903], [8.687, 8.925, 23.896], [8.394, 2.766, 16.473], [3.434, 10.074, 24.318], [1.682, 2.424, 22.308], [5.184, 3.673, 23.891], [10.437, 10.072, 24.321], [10.433, 7.63, 24.274], [1.804, 7.648, 20.201], [10.435, 6.263, 22.799], [1.573, 2.598, 20.255], [1.684, 3.675, 23.894], [6.937, 1.01, 22.79], [3.434, 6.263, 22.798], [5.357, 2.259, 20.202], [10.453, 1.505, 20.653], [9.6, 4.38, 16.192], [7.054, 1.004, 20.625], [6.322, 5.03, 14.389], [5.006, 7.666, 20.088], [3.227, 10.354, 18.928], [6.934, 4.821, 24.319], [10.419, 6.894, 20.752], [6.785, 8.794, 19.952], [4.826, 3.841, 19.267], [6.79, 6.35, 20.659], [10.434, 4.82, 24.321], [10.622, 8.526, 17.583], [3.433, 4.821, 24.321], [1.239, 4.898, 14.414], [6.036, 6.402, 15.766], [2.691, 4.469, 15.479], [2.8, 2.454, 15.303], [1.79, 1.658, 16.683], [10.031, 5.814, 14.922], [4.606, 7.4, 16.682], [4.093, 8.535, 18.224], [8.118, 0.909, 15.349], [5.519, 6.561, 18.394], [5.13, 1.138, 14.992], [9.24, 9.006, 16.002], [1.719, 3.816, 17.041], [8.174, 1.096, 18.226], [8.661, 5.848, 18.808], [6.957, 10.167, 18.609], [9.805, 10.598, 15.314], [5.261, 0.673, 18.797], [7.035, 8.439, 14.29], [9.448, 3.234, 18.454], [10.323, 6.722, 16.51], [9.002, 8.557, 12.178], [7.149, 3.512, 20.29], [6.241, 6.359, 12.694], [10.564, 10.041, 13.64]]}, "run_times": ["melt and quench of 2 cells with the learned potential PET-MAD, 64 runs (169 atoms): 2,236 to 5,344 s each on 4 vCPUs (AMD EPYC, Intel Xeon).", "r²SCAN relaxation, 127 runs (169 atoms): 127 to 1,087 s each on 16 vCPUs (AMD EPYC, Intel Xeon).", "HSE06 single point, 4 runs (169 atoms): 777 to 958 s each on 16 vCPUs (Intel Xeon)."]}